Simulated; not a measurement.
{"material": "amorphous C₆₃Si₃₂H₅ at 2.841 g/cm³", "nominal_atomic_percent": {"C": 63.0, "H": 5.0, "Si": 32.0}, "how_its_cells_were_made": "Learned potentials (NEPs) cooled 6 melts of about 104 atoms (starting temperature 4000 K) at 8.8 to 140 K/ps, at the stated density. Of several coolings of each, the amorphous one of lowest energy was annealed by the learned potential PET-MAD. The amorphous ones were 2 from NEP89 and 4 from the NEP fitted to PBEsol. VASP, in r²SCAN+rVV10 without spin, then relaxed each glass's atoms at 0 K. Springs hindered gas molecules from forming while it was hot. The density is an input. So fast a quench leaves far more dangling bonds than a real film has, and the composition may really crystallise or unmix.", "cells": 6, "density": {"method": "It's an input.", "g_per_cm3": 2.84}, "pressure": {"method": "The static pressure at that density, in r²SCAN+rVV10 by our DFT code.", "known_error": "It was within 1.5 GPa of VASP's in 19 films. It depends on the quench, and isn't a prediction of a deposited film's stress.", "gpa": 0.8}, "thermal_conductivity": {"method": "Calculated by the harmonic theory of Allen and Feldman, in r²SCAN+rVV10 without spin, by our plane-wave PAW DFT code. That relaxed each cell's atoms again at its volume, to 0.003 eV/Å, and found its force constants by perturbation theory, at 500 eV and the k-point (¼, ¼, ¼). They were interpolated to 4×4×4 wavevectors, with the long-ranged forces of the Born charges. Those forces are left out in cells 2, 3, 4, 5 and 6, where the filled and empty levels at that k-point, which may be a defect's, lie within 0.5 eV, and the levels there are smeared by 0.05 eV. A mode's diffusivity sums its couplings to the others by the heat flux, and we gave that sum's delta function a Gaussian's standard deviation of 2 to 2.1 meV, which is four spacings of the lower half of the modes. The modes have Bose–Einstein statistics, and the structure is frozen at every temperature. Anharmonicity, the long free paths of sound waves, any electrons' heat and a film's interfaces are left out.", "known_error": "It failed its check, and can read far too low. For 17 films of silicon nitride, silicon and carbon at room temperature, it gave a median 0.7 of the measured value, and 0.4 to 1.0 for eight in ten. It told them apart no better than one constant does. Hydrogenated silicon came out at a third of the measured value, and a bulk diamond-like carbon at under a tenth. Three carbon films read 0.8 to 1.5 at room temperature, and 0.4 to 0.9 at 100 K.", "numerical_tests": "In tests on ten networks' cells, more k-points moved the value at 300 K by 1% or less, and the Born charges' forces by up to 3%. Twice the atoms raised silicon's by 11%. VASP's force constants, with our own sum, agreed within about 1% in one cell.", "cautions": ["Some of these results are doubtful; see the notes after them."], "at_300_k_w_per_m_k": 1.27, "its_standard_error_over_the_cells": 0.02, "by_cell_at_300_k_w_per_m_k": {"1": 1.24, "2": 1.21, "3": 1.21, "4": 1.35, "5": 1.33, "6": 1.29}, "thermal_diffusivity_at_300_k_mm2_per_s": 0.598, "by_temperature_w_per_m_k": {"100 K": 0.479, "150 K": 0.78, "200 K": 1.0, "250 K": 1.16, "300 K": 1.27, "400 K": 1.41, "500 K": 1.49, "600 K": 1.54}, "notes_on_the_results": {"cautions": ["In cells 3, 4, 5 and 6, halving or doubling the Gaussian changes the value at 300 K by 11 to 15%.", "In every cell, halving or doubling the Gaussian changes the value at 100 K by 19 to 33%."]}}, "minimum_thermal_conductivity": {"method": "Cahill and Pohl's formula, for comparison, with the speeds of sound from Voigt's averages of VASP's r²SCAN+rVV10 elastic constants. For those a learned potential proposed how the ions follow a strain.", "known_error": "For 17 films, the value at 300 K was a median 0.75 of the measured one, and 0.55 to 1.5 for eight in ten. It told them apart no better than one constant does.", "longitudinal_and_transverse_speeds_km_per_s": [11.0, 6.68], "at_300_k_w_per_m_k": 1.7, "at_high_temperature_w_per_m_k": 3.0}, "thermodynamics": {"method": "Our harmonic sums over the same r²SCAN+rVV10 modes of our DFT code, at constant volume.", "known_error": "They weren't checked against measurements. They leave out anharmonicity, expansion, the glass transition and the configurational entropy.", "heat_capacity_j_per_g_k": {"100 K": 0.145, "150 K": 0.306, "200 K": 0.469, "250 K": 0.619, "300 K": 0.749, "400 K": 0.951, "500 K": 1.09, "600 K": 1.18}, "vibrational_entropy_at_300_k_j_per_k_and_mole_of_atoms": 8.33, "zero_point_energy_mev_per_atom": 129.0}, "vibrations": {"method": "Our sums over the same harmonic r²SCAN+rVV10 modes and Allen–Feldman diffusivities of our DFT code, with the cells pooled. A participation ratio is 1 where all atoms share a mode's energy equally.", "known_error": "They weren't checked against measurements. In four cells of various glasses, VASP's wavenumbers agreed within about 5 cm⁻¹ (root mean square). So small a cell describes the lowest band poorly, and overstates a localised mode's participation ratio.", "columns": ["per cent of the modes", "their mean diffusivity in mm²/s", "per cent of the conductivity at 300 K", "their mean participation ratio at Γ", "per cent of the infrared intensity at Γ, by the Born charges of cell 1"], "by_wavenumber_per_cm": {"0 to 200": [4.5, 1.888, 27.3, 0.31, 2.4], "200 to 400": [21.7, 0.764, 46.7, 0.37, 7.6], "400 to 600": [19.9, 0.456, 19.8, 0.4, 18.2], "600 to 800": [20.2, 0.158, 4.6, 0.27, 29.2], "800 to 1000": [17.9, 0.085, 1.4, 0.16, 24.4], "1000 to 1200": [8.4, 0.024, 0.1, 0.08, 5.0], "1200 to 1400": [3.9, 0.013, 0.0, 0.06, 8.5], "1400 to 1600": [1.9, 0.009, 0.0, 0.04, 2.8], "1600 to 1800": [0.1, 0.0, 0.0, 0.02, 0.0], "2000 to 2200": [0.1, 0.0, 0.0, 0.01, 1.0], "2200 to 2400": [0.1, 0.0, 0.0, 0.01, 0.0], "2600 to 2800": [0.2, 0.0, 0.0, 0.01, 0.0], "2800 to 3000": [0.6, 0.0, 0.0, 0.01, 0.0], "3000 to 3200": [0.8, 0.0, 0.0, 0.01, 0.8]}}, "run_times": ["r²SCAN+rVV10 relaxation, perturbation theory with a field and Allen–Feldman sums in our DFT code (107 atoms): 604 s on 16 vCPUs (AMD EPYC).", "r²SCAN+rVV10 relaxation, perturbation theory and Allen–Feldman sums in our DFT code, 5 runs (102 to 107 atoms): 331 to 528 s each on 16 vCPUs (AMD EPYC)."]}